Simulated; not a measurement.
{"formula": "ZrTi5Al3", "space_group": "P6_3/mcm", "property": "relaxed structure and formation energy", "method": {"name": "r²SCAN", "program": "dft", "known_error": "On alloys and other crystals with few anions or none in our tests, it missed measured formation enthalpies by 0.05 eV per atom and volumes by 1.5% on average. Its competing phases and elements may have used any of our builds. Put on one zero, their energies agreed within 0.13 meV per atom in nine of ten, but about one magnetic run in fifty ended in another state."}, "notes": ["A learned potential took the relaxation's first steps, and DFT finished it. No distortion of lower symmetry was looked for, except any that an order of spins or orbitals brings, so the crystal may be unstable against one.", "The hull is built from a list of measured and predicted phases of these elements, in the same method. Most of those were relaxed by a learned potential and then loosely by DFT, which in a few left the potential's cell as it was.", "In our tests the cohesive energies of 22 transition metals missed by 0.4 eV per atom on average, and a compound carries its elements' errors in proportion.", "The states at the Fermi level are averaged over about 0.1 eV.", "A label such as Ti1 counts that element's sites, in the structure's order.", "The formation energy is relative to ω-Zr (lower in r²SCAN than its usual form), ω-Ti (lower in r²SCAN than its usual form) and fcc Al.", "Our list of phases has no other structure of this formula, so none was compared."], "caution": "Some of these results are doubtful; see the notes after them.", "structure": {"cell": {"a": 7.973, "c": 5.638}, "sites": [["Zr", "2b", 0, 0, 0], ["Ti", "4d", "1/3", "2/3", 0], ["Ti", "6g", 0.3378, 0, 0.25], ["Al", "6g", 0.6644, 0, 0.25]], "relaxed_in": "r²SCAN", "before_relaxation": {"source": "a calculated one from the Alexandria database", "space_group": "P6_3/mcm", "cell": {"a": 7.985, "c": 5.621}, "sites": [["Zr", "2b", 0, 0, 0], ["Ti", "4d", "1/3", "2/3", 0], ["Ti", "6g", 0.3361, 0, 0.25], ["Al", "6g", 0.6624, 0, 0.25]]}}, "values": {"formation_energy_eV_per_atom": -0.333, "energy_above_hull_meV_per_atom": 34, "cohesive_energy_eV_per_atom": 4.77, "band_gap_eV": 0.0, "states_at_fermi_level_per_eV_per_atom": 1.02, "unenhanced_sommerfeld_coefficient_mJ_per_K2_per_mol_of_atoms": 2.4, "density_g_per_cm3": 4.4, "volume_Å3_per_atom": 17.24, "magnetic_order": "antiferromagnetic", "kind_of_order_is_decided_in_this_method": true, "net_moment_μB_per_formula_unit": 0.0, "dimensions_of_bonding": 3, "is_polar": false, "nearest_neighbours_Å": {"Ti–Al": 2.6, "Ti–Ti": 2.82, "Zr–Zr": 2.82}, "neighbours": {"Zr": "2 Zr at 2.82 Å, 6 Al at 3.02 Å and 6 Ti at 3.04 Å", "Ti1": "8 Ti (2 at 2.82 and 6 at 2.99 Å) and 6 Al at 3.00 Å", "Ti2": "5 Al (1 at 2.60, 2 at 2.68 and 2 at 2.82 Å), 4 Ti at 2.99 Å and 2 Zr at 3.04 Å", "Al": "9 Ti at 2.60 to 3.00 Å and 2 Zr at 3.02 Å"}, "shortest_distances_of_other_pairs_Å": {"Al–Al": 3.85}, "lowest_mixture_of_other_formulas": [{"formula": "Ti3Al", "space_group": "P6_3/mmc", "share_of_atoms": 0.704, "formation_energy_eV_per_atom": -0.296, "structure_is_from": "the Materials Project"}, {"formula": "Zr6Al7", "space_group": "R-3m", "share_of_atoms": 0.241, "formation_energy_eV_per_atom": -0.558, "structure_is_by_analogy": true}, {"formula": "TiAl", "space_group": "P4/mmm", "share_of_atoms": 0.056, "formation_energy_eV_per_atom": -0.444, "structure_is_from": "the Materials Project"}], "energy_above_that_mixture_meV_per_atom": 34}, "notes_on_the_results": {"notes": ["DFT often gives a metal weak moments that the real one lacks, so this one's may not be real."]}, "run_times": {"relaxation_and_ground_state": ["The learned potential PET-MAD, first guess at the structure, which DFT may not use (18 atoms): 11 s on 4 vCPUs (AMD EPYC).", "r²SCAN single point, 4 runs (18 atoms): from 12 s (175 k-points, light settings) to 23 s (36 k-points, spin-polarised) on 4 vCPUs (AMD EPYC), summing to 66 s.", "r²SCAN single point, 11 runs: from 10 s to 60 s (both of those: 18 atoms, 175 k-points, spin-polarised, light settings) on 16 vCPUs (AMD EPYC), summing to 4.9 min.", "r²SCAN relaxation, 5 runs (18 atoms, spin-polarised): from 29 s (175 k-points, 6 steps) to 54 s (441 k-points, 5 steps) on 16 vCPUs, summing to 3.0 min.", "r²SCAN single point with band energies (18 atoms, 441 k-points, bands at 96 k-points, spin-polarised): 48 s on 16 vCPUs (AMD EPYC).", "Together these used 2.4 vCPU-hours."]}}